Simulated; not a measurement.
{"series": "Capture at the levels of Hf_Al in θ-Al₂O₃", "what_changes": "the charge", "about": "These values are gathered from the members' own records, and the series may have further members that aren't given here. A pair of members is compared in the methods that have both. The methods disagree on it if two put it in opposite orders, each by more than any stated margin, and it's otherwise too close to tell if one is within that margin. Signs are counted likewise. A percentage is null where the mean size is within the margin. Agreement between methods doesn't show that they're right.", "quantities": [{"quantity": "the level above the valence band, in eV", "methods_and_checks": ["DFT, in supercells of 120 to 224 sites, with the screened hybrid HSE06, r²SCAN with 1/ε∞ of exact exchange (DD-r²SCAN), the middle-range hybrid HISS and plain r²SCAN. Each has its own band edges and its own curves, along the line between the two charges' minima. A small v is a vacancy. HSE06's levels passed their lab check, missing 55 measured ones, mostly in Si, Ge and GaN, by 0.13 eV on average (10% of the gap), while HISS's and r²SCAN's failed it. HSE06's differences within a host missed by 0.14 eV, nearly their own mean size, its only three in oxides were about 0.4 eV too shallow, and no gate oxide or silicon nitride was checked."], "members": [{"member": "(+1/0)", "note": "It lies on site 2 of Al's 2 kinds (6 O at a mean 1.93 Å in the crystal).", "HSE06": 5.66, "DD-r²SCAN": 6.85, "HISS": 6.45, "r²SCAN": 4.76}, {"member": "(0/-1)", "note": "It lies on site 2 of Al's 2 kinds (6 O at a mean 1.93 Å in the crystal).", "HSE06": 5.82, "DD-r²SCAN": 7.21, "HISS": 6.68, "r²SCAN": 5.04}], "agreement": {"margin": 0.03, "all methods": {"on_each_member's_sign": {"agree": 2, "disagree": 0}, "on_each_pair's_order": {"disagree": 0}}, "DD-r²SCAN against HSE06": {"on_each_member's_sign": {"agree": 2, "disagree": 0}, "on_each_pair's_order": {"disagree": 0}, "mean_difference": 1.29, "mean_absolute_difference_as_percent_of_the_mean_size": 22.5, "mean_absolute_difference_in_changes_between_members_as_percent_of_their_mean_size": 125.0}, "HISS against HSE06": {"on_each_member's_sign": {"agree": 2, "disagree": 0}, "on_each_pair's_order": {"disagree": 0}, "mean_difference": 0.825, "mean_absolute_difference_as_percent_of_the_mean_size": 14.4, "mean_absolute_difference_in_changes_between_members_as_percent_of_their_mean_size": 43.7}, "r²SCAN against HSE06": {"on_each_member's_sign": {"agree": 2, "disagree": 0}, "on_each_pair's_order": {"disagree": 0}, "mean_difference": -0.84, "mean_absolute_difference_as_percent_of_the_mean_size": 14.6, "mean_absolute_difference_in_changes_between_members_as_percent_of_their_mean_size": 75.0}}}, {"quantity": "the mean of the two charges' relaxation energies, in eV", "methods_and_checks": ["DFT, in supercells of 120 to 224 sites, with the screened hybrid HSE06, r²SCAN with 1/ε∞ of exact exchange (DD-r²SCAN), the middle-range hybrid HISS and plain r²SCAN. Each has its own band edges and its own curves, along the line between the two charges' minima. A small v is a vacancy. These missed their lab check: 20 in HSE06, mostly in GaN, were too large by 0.17 eV on average (53% of their mean), as an offset and not a factor, though changes within a host were good to 28%."], "members": [{"member": "(+1/0)", "note": "It lies on site 2 of Al's 2 kinds (6 O at a mean 1.93 Å in the crystal). HSE06's and r²SCAN's rest on an extended curve.", "HSE06": 1.55, "DD-r²SCAN": 1.54, "HISS": 1.48, "r²SCAN": 1.55}, {"member": "(0/-1)", "note": "It lies on site 2 of Al's 2 kinds (6 O at a mean 1.93 Å in the crystal).", "HSE06": 1.65, "DD-r²SCAN": 1.83, "HISS": 1.89, "r²SCAN": 1.54}], "agreement": {"margin": 0.03, "all methods": {"on_each_member's_sign": {"agree": 2, "disagree": 0}, "on_each_pair's_order": {"agree": 0, "disagree": 0}}, "DD-r²SCAN against HSE06": {"on_each_member's_sign": {"agree": 2, "disagree": 0}, "on_each_pair's_order": {"disagree": 0}, "mean_difference": 0.085, "mean_absolute_difference_as_percent_of_the_mean_size": 5.9, "mean_absolute_difference_in_changes_between_members_as_percent_of_their_mean_size": 190.0}, "HISS against HSE06": {"on_each_member's_sign": {"agree": 2, "disagree": 0}, "on_each_pair's_order": {"disagree": 0}, "mean_difference": 0.085, "mean_absolute_difference_as_percent_of_the_mean_size": 9.7, "mean_absolute_difference_in_changes_between_members_as_percent_of_their_mean_size": 310.0}, "r²SCAN against HSE06": {"on_each_member's_sign": {"agree": 2, "disagree": 0}, "on_each_pair's_order": {"agree": 0, "disagree": 0}, "mean_difference": -0.055, "mean_absolute_difference_as_percent_of_the_mean_size": 3.4, "mean_absolute_difference_in_changes_between_members_as_percent_of_their_mean_size": 110.0}}}, {"quantity": "the classical barrier to capturing an electron, in eV, where the level is in the gap and the curves give one under 2.5", "methods_and_checks": ["DFT, in supercells of 120 to 224 sites, with the screened hybrid HSE06, r²SCAN with 1/ε∞ of exact exchange (DD-r²SCAN), the middle-range hybrid HISS and plain r²SCAN. Each has its own band edges and its own curves, along the line between the two charges' minima. A small v is a vacancy. These missed their lab check: half of 16 in HSE06 were 0.12 to 2.3 eV where the measured activation energy is under 0.09, so a high one doesn't show that the real capture is slow."], "members": [{"member": "(+1/0)", "note": "It lies on site 2 of Al's 2 kinds (6 O at a mean 1.93 Å in the crystal). HSE06's and r²SCAN's rest on an extended curve.", "HSE06": 0.04, "DD-r²SCAN": 0.05, "HISS": 0.0, "r²SCAN": 0.07}, {"member": "(0/-1)", "note": "It lies on site 2 of Al's 2 kinds (6 O at a mean 1.93 Å in the crystal).", "DD-r²SCAN": 0.02, "HISS": 0.08}]}, {"quantity": "the classical barrier to capturing a hole, in eV, where the level is in the gap and the curves give one under 2.5", "methods_and_checks": ["DFT, in supercells of 120 to 224 sites, with the screened hybrid HSE06, r²SCAN with 1/ε∞ of exact exchange (DD-r²SCAN), the middle-range hybrid HISS and plain r²SCAN. Each has its own band edges and its own curves, along the line between the two charges' minima. A small v is a vacancy. These missed their lab check: half of 16 in HSE06 were 0.12 to 2.3 eV where the measured activation energy is under 0.09, so a high one doesn't show that the real capture is slow."], "members": [{"member": "(+1/0)", "note": "It lies on site 2 of Al's 2 kinds (6 O at a mean 1.93 Å in the crystal)."}, {"member": "(0/-1)", "note": "It lies on site 2 of Al's 2 kinds (6 O at a mean 1.93 Å in the crystal). HSE06's is over 2.5."}]}]}